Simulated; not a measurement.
{"material": "amorphous B₂Ge₂O₇ on 4H-SiC", "family": "amorphous insulators on GaN and silicon carbide", "design": {"channel": "4H-SiC", "host": "Ge", "guest": "B", "share": 0.5, "nitrogen": 0}, "what": "one cell of amorphous B₂Ge₂O₇", "formula": "B22Ge22O77", "method": "Quenched from the melt with the learned potential PET-MAD, which also gave the vibrations, and relaxed with its cell in r²SCAN (our DFT code). The gap with vibrations is from one snapshot, so its difference from the gap at rest is noisy. A gap is at Γ. It passes over one filled level for every 20 anions, and up to as many empty ones that are spread over fewer than ten atoms. The optical permittivity is from r²SCAN in VASP.", "check_against_measurements": {"summary": "Barriers for holes were compared with 18 photoemission values from three groups, mostly of simple oxides on GaN. A change of insulator within one group's values was 0.63 eV off, against 1.03 eV for predicting no change, but among the metal oxides alone it was hardly better than predicting no change. Barriers for electrons failed the same check (1.6 eV off, no better than no change), and oxynitrides, the interface's own dipole and the other properties are unchecked.", "properties": {"barrier for holes": {"bar": "missed, with an error in a change of 0.63 eV, where 0.5 was allowed and predicting no change gives 1.03", "least_change_taken_as_resolved": "0.65 eV"}}, "failed": {"barrier for electrons": "an error in a change of 1.63 eV, against a bar of 0.50 and 1.60 for predicting no change"}}, "known_limit": "Against 12 measured cases on GaN and SiC, ten of this method's conduction edges were within about 0.8 eV, as often high as low. MgO's was about 3 eV too low, and that of an oxide of Al and Ti 1.5 eV too high. So a change in the barrier for electrons between insulators was no better than predicting none.", "caveats": ["By our own rule, a cell is partly crystallised if its cations' strongest Bragg peak is over half a perfect crystal's. Glassy ones have 0.15 to 0.4 of it, and some lie between.", "The hybrid's gaps of these glasses can miss those of real films by about 2 eV either way. Silica's is 9.9 eV against a measured 8.9 (Afanas'ev and Stesmans, 2000), and MgO's barriers on GaN are 2.3 eV for holes and 0.1 for electrons, against a measured 1.2 and 2.8 (Supardan and colleagues, 2019)."], "quench_ps": 14.4, "partly_crystallised": false, "density_g_cm3": 2.562, "optical_permittivity_zz": 2.172, "gap_ev": {"r2scan": 4.819, "hse06": 6.074, "dielectric_dependent_pbe0": 9.153, "dielectric_dependent_pbe0_with_vibrations": 8.735}, "cations": {"B": {"anions_around": 3.0, "median_bond_angstrom": 1.371}, "Ge": {"anions_around": 4.0, "median_bond_angstrom": 1.746}}, "largest_force_left_ev_angstrom": 0.035, "structure_from_learned_potential": {"lattice_angstrom": [[12.531, 0.0, 0.0], [0.0, 12.531, 0.0], [0.0, 0.0, 12.531]], "sites_fractional": [["B", 0.5113, 0.9797, 0.855], ["Ge", 0.3882, 0.8177, 0.7607], ["O", 0.7886, 0.6017, 0.8291], ["B", 0.6546, 0.0319, 0.5852], ["O", 0.8915, 0.345, 0.2737], ["O", 0.6635, 0.0771, 0.4856], ["O", 0.9078, 0.8003, 0.853], ["Ge", 0.1893, 0.2425, 0.9186], ["Ge", 0.1511, 0.0056, 0.4439], ["O", 0.9888, 0.3173, 0.4894], ["Ge", 0.6368, 0.158, 0.7879], ["O", 0.5415, 0.7283, 0.5409], ["B", 0.4484, 0.5184, 0.5959], ["O", 0.7556, 0.8361, 0.0118], ["O", 0.9746, 0.6617, 0.1777], ["O", 0.4819, 0.0591, 0.4403], ["B", 0.9333, 0.1928, 0.6702], ["O", 0.5391, 0.0853, 0.8549], ["O", 0.7725, 0.8069, 0.2592], ["Ge", 0.6265, 0.8282, 0.4986], ["O", 0.5794, 0.6891, 0.2396], ["O", 0.2628, 0.089, 0.4505], ["O", 0.5905, 0.1922, 0.3564], ["O", 0.4744, 0.5128, 0.1325], ["O", 0.621, 0.3862, 0.018], ["Ge", 0.5956, 0.3914, 0.6805], ["O", 0.9543, 0.2888, 0.0577], ["O", 0.2944, 0.8091, 0.2176], ["B", 0.5493, 0.4093, 0.4715], ["O", 0.9857, 0.8857, 0.0432], ["O", 0.8735, 0.9513, 0.4067], ["B", 0.3756, 0.2157, 0.0228], ["B", 0.7045, 0.4408, 0.0616], ["O", 0.1969, 0.8047, 0.0099], ["O", 0.3501, 0.8154, 0.6272], ["B", 0.5121, 0.269, 0.3537], ["O", 0.5863, 0.8731, 0.3716], ["O", 0.7504, 0.1633, 0.8689], ["Ge", 0.0437, 0.3887, 0.0219], ["Ge", 0.8763, 0.8847, 0.9587], ["O", 0.7559, 0.7755, 0.4856], ["O", 0.2745, 0.8087, 0.8403], ["O", 0.6299, 0.9263, 0.5982], ["B", 0.9804, 0.5169, 0.7276], ["O", 0.4077, 0.3191, 0.0206], ["B", 0.8505, 0.2444, 0.2527], ["O", 0.9392, 0.631, 0.9968], ["Ge", 0.2278, 0.8823, 0.1198], ["O", 0.7021, 0.0518, 0.0143], ["O", 0.175, 0.324, 0.804], ["O", 0.3465, 0.0396, 0.2506], ["O", 0.3099, 0.9874, 0.0751], ["O", 0.0612, 0.074, 0.3627], ["Ge", 0.2416, 0.7728, 0.3411], ["O", 0.3525, 0.7312, 0.4128], ["B", 0.8509, 0.3089, 0.0844], ["O", 0.5394, 0.3734, 0.369], ["O", 0.9548, 0.742, 0.3853], ["O", 0.8575, 0.014, 0.9072], ["B", 0.0488, 0.0456, 0.6412], ["B", 0.8911, 0.3265, 0.5435], ["B", 0.0913, 0.3943, 0.7996], ["Ge", 0.9104, 0.6622, 0.8648], ["O", 0.0045, 0.6133, 0.7737], ["Ge", 0.5778, 0.608, 0.1284], ["B", 0.7709, 0.0765, 0.9325], ["O", 0.6033, 0.3493, 0.5463], ["O", 0.4025, 0.1512, 0.1068], ["O", 0.5619, 0.6839, 0.011], ["O", 0.1668, 0.3241, 0.0311], ["O", 0.4053, 0.2436, 0.3468], ["O", 0.0294, 0.4223, 0.8872], ["O", 0.1081, 0.9856, 0.5744], ["O", 0.1099, 0.9324, 0.1762], ["O", 0.3401, 0.6888, 0.9759], ["O", 0.8777, 0.4886, 0.7028], ["O", 0.9691, 0.1121, 0.6051], ["O", 0.3094, 0.1791, 0.9433], ["O", 0.9966, 0.5207, 0.3657], ["O", 0.6979, 0.5355, 0.1159], ["Ge", 0.4616, 0.6481, 0.9189], ["O", 0.8588, 0.1615, 0.3224], ["Ge", 0.9324, 0.0438, 0.3206], ["Ge", 0.9304, 0.4043, 0.3927], ["Ge", 0.4876, 0.4288, 0.0201], ["O", 0.3738, 0.5974, 0.6032], ["O", 0.8045, 0.399, 0.0469], ["Ge", 0.4016, 0.7188, 0.5409], ["Ge", 0.6329, 0.8174, 0.2529], ["O", 0.8255, 0.3991, 0.4906], ["O", 0.4438, 0.9443, 0.7779], ["O", 0.9306, 0.9918, 0.1899], ["O", 0.0721, 0.0422, 0.7482], ["O", 0.0366, 0.5017, 0.1019], ["O", 0.1746, 0.8757, 0.4038], ["O", 0.1559, 0.6642, 0.3233], ["O", 0.4613, 0.5086, 0.9079], ["O", 0.6756, 0.0942, 0.6713], ["B", 0.9832, 0.5971, 0.0896], ["B", 0.0083, 0.9372, 0.136], ["O", 0.5898, 0.9036, 0.1524], ["O", 0.4732, 0.4597, 0.6838], ["Ge", 0.3722, 0.1088, 0.3688], ["O", 0.8656, 0.269, 0.6314], ["B", 0.354, 0.06, 0.1433], ["O", 0.6892, 0.4822, 0.7263], ["B", 0.5793, 0.1077, 0.4253], ["B", 0.2722, 0.7667, 0.9405], ["Ge", 0.0192, 0.6452, 0.3091], ["B", 0.0418, 0.1263, 0.8109], ["O", 0.8041, 0.2369, 0.1539], ["O", 0.9689, 0.1996, 0.7735], ["O", 0.0929, 0.1425, 0.9058], ["O", 0.0616, 0.4447, 0.7077], ["O", 0.4961, 0.5009, 0.4982], ["B", 0.7857, 0.5235, 0.7515], ["O", 0.4764, 0.7132, 0.7967], ["O", 0.5474, 0.9091, 0.9314], ["Ge", 0.8398, 0.818, 0.3819], ["Ge", 0.6476, 0.9238, 0.028], ["O", 0.5869, 0.2848, 0.7678]]}, "structure_after_r2scan": {"lattice_angstrom": [[12.673, -0.076, -0.206], [-0.076, 12.422, 0.322], [-0.206, 0.322, 12.641]], "sites_fractional": [["B", 0.523, 0.9992, 0.8349], ["Ge", 0.3897, 0.8403, 0.7519], ["O", 0.8054, 0.5859, 0.8119], ["B", 0.6718, 0.0334, 0.5793], ["O", 0.8894, 0.3299, 0.2794], ["O", 0.6537, 0.0967, 0.4888], ["O", 0.9042, 0.7893, 0.8622], ["Ge", 0.196, 0.2298, 0.9338], ["Ge", 0.1352, 0.9846, 0.4487], ["O", 0.9971, 0.2914, 0.4967], ["Ge", 0.6656, 0.1669, 0.7649], ["O", 0.5394, 0.7455, 0.5301], ["B", 0.4568, 0.535, 0.5887], ["O", 0.7451, 0.8364, 0.0024], ["O", 0.9838, 0.6348, 0.1775], ["O", 0.4745, 0.0505, 0.4559], ["B", 0.9541, 0.1714, 0.6839], ["O", 0.5601, 0.1029, 0.828], ["O", 0.7775, 0.8109, 0.2476], ["Ge", 0.637, 0.8326, 0.4849], ["O", 0.5814, 0.7069, 0.2371], ["O", 0.2532, 0.0547, 0.472], ["O", 0.5562, 0.2011, 0.3622], ["O", 0.4683, 0.5359, 0.1464], ["O", 0.5958, 0.4087, 0.0218], ["Ge", 0.6214, 0.41, 0.6489], ["O", 0.9186, 0.2791, 0.0492], ["O", 0.264, 0.7988, 0.2076], ["B", 0.5232, 0.4214, 0.4553], ["O", 0.9719, 0.8744, 0.0553], ["O", 0.8854, 0.929, 0.4034], ["B", 0.3705, 0.2342, 0.0646], ["B", 0.6851, 0.4526, 0.0664], ["O", 0.191, 0.8455, 0.9893], ["O", 0.3525, 0.832, 0.6188], ["B", 0.4714, 0.2694, 0.3616], ["O", 0.6034, 0.8926, 0.359], ["O", 0.7757, 0.1678, 0.8519], ["Ge", 0.026, 0.3624, 0.0215], ["Ge", 0.871, 0.8753, 0.9594], ["O", 0.7515, 0.7572, 0.4688], ["O", 0.2776, 0.8466, 0.828], ["O", 0.6644, 0.9237, 0.5825], ["B", 0.0086, 0.5297, 0.7333], ["O", 0.3934, 0.3396, 0.0811], ["B", 0.8386, 0.234, 0.2572], ["O", 0.9304, 0.6082, 0.0022], ["Ge", 0.2155, 0.8946, 0.1137], ["O", 0.7172, 0.059, 0.998], ["O", 0.1873, 0.3257, 0.8272], ["O", 0.3339, 0.0245, 0.273], ["O", 0.3066, 0.0004, 0.0913], ["O", 0.0552, 0.07, 0.367], ["Ge", 0.2276, 0.7691, 0.3378], ["O", 0.3456, 0.7539, 0.4105], ["B", 0.8234, 0.308, 0.087], ["O", 0.488, 0.3782, 0.3635], ["O", 0.9447, 0.7094, 0.3786], ["O", 0.8659, 0.0062, 0.8991], ["B", 0.0496, 0.0152, 0.6464], ["B", 0.9056, 0.3044, 0.5539], ["B", 0.1039, 0.3943, 0.8137], ["Ge", 0.9159, 0.65, 0.8698], ["O", 0.0233, 0.6171, 0.7946], ["Ge", 0.5754, 0.625, 0.1311], ["B", 0.7876, 0.0776, 0.9182], ["O", 0.5994, 0.37, 0.5186], ["O", 0.3894, 0.1618, 0.1483], ["O", 0.5543, 0.698, 0.0091], ["O", 0.1372, 0.2812, 0.0447], ["O", 0.3697, 0.2312, 0.3703], ["O", 0.0265, 0.4047, 0.8877], ["O", 0.088, 0.9508, 0.5737], ["O", 0.1034, 0.9518, 0.1641], ["O", 0.334, 0.729, 0.9775], ["O", 0.9134, 0.5066, 0.6846], ["O", 0.9707, 0.0881, 0.6194], ["O", 0.3259, 0.2036, 0.9707], ["O", 0.0069, 0.4941, 0.3711], ["O", 0.6888, 0.5456, 0.1207], ["Ge", 0.4447, 0.6696, 0.9256], ["O", 0.8472, 0.144, 0.323], ["Ge", 0.93, 0.0341, 0.3185], ["Ge", 0.935, 0.3793, 0.3982], ["Ge", 0.4656, 0.4502, 0.0401], ["O", 0.3841, 0.6125, 0.6048], ["O", 0.7788, 0.4021, 0.0526], ["Ge", 0.4018, 0.7367, 0.537], ["Ge", 0.641, 0.8341, 0.2436], ["O", 0.8367, 0.374, 0.4976], ["O", 0.4579, 0.9635, 0.7558], ["O", 0.925, 0.9943, 0.1871], ["O", 0.0929, 0.011, 0.7475], ["O", 0.031, 0.4718, 0.1028], ["O", 0.1453, 0.8628, 0.3891], ["O", 0.1545, 0.6492, 0.3367], ["O", 0.4222, 0.5289, 0.9277], ["O", 0.7041, 0.0799, 0.6703], ["B", 0.9822, 0.5703, 0.0924], ["B", 0.9995, 0.9408, 0.1346], ["O", 0.5976, 0.9222, 0.1404], ["O", 0.5075, 0.4831, 0.6735], ["Ge", 0.3558, 0.0911, 0.3906], ["O", 0.8889, 0.2541, 0.6497], ["B", 0.3443, 0.0624, 0.1698], ["O", 0.7286, 0.4937, 0.6682], ["B", 0.5619, 0.1139, 0.4335], ["B", 0.2694, 0.8064, 0.93], ["Ge", 0.0216, 0.6217, 0.3114], ["B", 0.0791, 0.0962, 0.8097], ["O", 0.7816, 0.238, 0.1636], ["O", 0.0076, 0.1759, 0.7795], ["O", 0.1421, 0.1065, 0.8981], ["O", 0.0912, 0.4595, 0.7244], ["O", 0.475, 0.5126, 0.4853], ["B", 0.8154, 0.5284, 0.7223], ["O", 0.4651, 0.7283, 0.7995], ["O", 0.5461, 0.9296, 0.921], ["Ge", 0.8422, 0.7994, 0.3728], ["Ge", 0.6498, 0.9359, 0.0151], ["O", 0.6271, 0.2972, 0.7345]]}, "run_times": ["r²SCAN and HSE06 on the channel's crystal in our DFT code (8 atoms): 8 s on 16 vCPUs (Intel Xeon).", "melt, quench and vibrations of the glass with PET-MAD, 6 runs (121 atoms): 1,031 to 1,606 s each on 4 vCPUs (Intel Xeon).", "r²SCAN relaxation of the glass in our DFT code, 6 runs (121 atoms): 335 to 755 s each on 16 vCPUs (AMD EPYC, Intel Xeon).", "levels of the glass in our DFT code, once with HSE06 and twice with dielectric-dependent PBE0, 6 runs (121 atoms): 396 to 539 s each on 16 vCPUs (AMD EPYC, Intel Xeon).", "melt and quench of the insulator on the channel with PET-MAD, 10 runs (290 atoms): 1,185 to 2,046 s each on 16 vCPUs (AMD EPYC).", "r²SCAN relaxation of the stack in our DFT code, 10 runs (386 atoms): 217 to 989 s each on 16 vCPUs (AMD EPYC, Intel Xeon)."]}